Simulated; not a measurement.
{"material": "amorphous Si₀.₈Al₀.₂O₀.₇₆N₀.₇₆ on 4H-SiC", "family": "amorphous insulators on GaN and silicon carbide", "design": {"channel": "4H-SiC", "host": "Si", "guest": "Al", "share": 0.2, "nitrogen": 0.5}, "what": "one periodic stack of amorphous Si₀.₈Al₀.₂O₀.₇₆N₀.₇₆ and 4H-SiC(0001), with two interfaces", "formula": "Al10C120H24N42O42Si159", "method": "Quenched from the melt with the learned potential PET-MAD, and partly relaxed in r²SCAN with the channel's inner planes held. The barriers use this stack's line-up, HSE06 edges for the channel, and dielectric-dependent PBE0 edges for the vibrating glass. The channel is two mirrored halves, whose backs are capped with hydrogen and face each other across a gap.", "check_against_measurements": {"summary": "Barriers for holes were compared with 18 photoemission values from three groups, mostly of simple oxides on GaN. A change of insulator within one group's values was 0.63 eV off, against 1.03 eV for predicting no change, but among the metal oxides alone it was hardly better than predicting no change. Barriers for electrons failed the same check (1.6 eV off, no better than no change), and oxynitrides, the interface's own dipole and the other properties are unchecked.", "properties": {"barrier for holes": {"bar": "missed, with an error in a change of 0.63 eV, where 0.5 was allowed and predicting no change gives 1.03", "least_change_taken_as_resolved": "0.65 eV"}}, "failed": {"barrier for electrons": "an error in a change of 1.63 eV, against a bar of 0.50 and 1.60 for predicting no change"}}, "known_limit": "Against 12 measured cases on GaN and SiC, ten of this method's conduction edges were within about 0.8 eV, as often high as low. MgO's was about 3 eV too low, and that of an oxide of Al and Ti 1.5 eV too high. So a change in the barrier for electrons between insulators was no better than predicting none.", "caveats": ["By our own rule, a cell is partly crystallised if its cations' strongest Bragg peak is over half a perfect crystal's. Glassy ones have 0.15 to 0.4 of it, and some lie between.", "The hybrid's gaps of these glasses can miss those of real films by about 2 eV either way. Silica's is 9.9 eV against a measured 8.9 (Afanas'ev and Stesmans, 2000), and MgO's barriers on GaN are 2.3 eV for holes and 0.1 for electrons, against a measured 1.2 and 2.8 (Supardan and colleagues, 2019)."], "against_photoemission": "This very pair wasn't compared. In the check's SiO₂ on 4H-SiC, the insulator's conduction edge over the channel's valence edge is 0.13 eV above one group's measured value, and the barrier for holes is 0.88 eV above one group's measured value. Nitrogen moves the valence edge, and this design may miss by another amount.", "quench_ps": 13.8, "partly_crystallised": false, "strongest_bragg_peak_of_the_cations": 0.203, "barriers_ev": {"electrons": 1.807, "holes": 1.165}, "r2scan_gap_at_one_k_point_ev": 2.335, "largest_force_left_ev_angstrom": 0.123, "structure_from_learned_potential": {"lattice_angstrom": [[9.228, 5.328, 0.0], [-9.228, 5.328, 0.0], [0.0, 0.0, 45.499]], "sites_fractional": [["Si", 0.0055, 0.5065, 0.6064], ["Si", 0.168, 0.8352, 0.5997], ["Si", 0.0059, 0.0024, 0.6043], ["Si", 0.1658, 0.3381, 0.6014], ["Si", 0.3364, 0.6687, 0.5998], ["Si", 0.3332, 0.1757, 0.6018], ["Si", 0.4964, 0.503, 0.6034], ["Si", 0.6591, 0.8313, 0.6025], ["Si", 0.494, 0.0047, 0.6048], ["Si", 0.666, 0.3373, 0.6011], ["Si", 0.8312, 0.6747, 0.6031], ["Si", 0.8274, 0.1661, 0.6023], ["C", 0.1662, 0.6662, 0.5878], ["C", 0.3326, 0.0064, 0.5888], ["C", 0.1637, 0.1692, 0.5882], ["C", 0.333, 0.5011, 0.5869], ["C", 0.4997, 0.8413, 0.5882], ["C", 0.5006, 0.3395, 0.5885], ["C", 0.663, 0.6671, 0.5885], ["C", 0.8336, 0.9993, 0.591], ["C", 0.6619, 0.1667, 0.5882], ["C", 0.8371, 0.507, 0.5911], ["C", 0.9999, 0.8357, 0.5885], ["C", 0.9963, 0.3362, 0.5903], ["Si", 0.1658, 0.6654, 0.5467], ["Si", 0.334, 0.0015, 0.547], ["Si", 0.1656, 0.1665, 0.5469], ["Si", 0.3336, 0.4999, 0.5464], ["Si", 0.5003, 0.8357, 0.5469], ["Si", 0.5, 0.3348, 0.547], ["Si", 0.6655, 0.6661, 0.5471], ["Si", 0.8337, 0.9997, 0.5479], ["Si", 0.665, 0.1657, 0.547], ["Si", 0.8349, 0.5018, 0.548], ["Si", 0.9996, 0.8338, 0.547], ["Si", 0.9992, 0.3345, 0.5477], ["C", 0.1667, 0.5, 0.5332], ["C", 0.3333, 0.8333, 0.5332], ["C", 0.1667, 1.0, 0.5332], ["C", 0.3333, 0.3333, 0.5332], ["C", 0.5, 0.6667, 0.5332], ["C", 0.5, 0.1667, 0.5332], ["C", 0.6667, 0.5, 0.5332], ["C", 0.8333, 0.8333, 0.5332], ["C", 0.6667, 1.0, 0.5332], ["C", 0.8333, 0.3333, 0.5332], ["C", 0.0, 0.6667, 0.5332], ["C", 0.0, 0.1667, 0.5332], ["Si", 0.1667, 0.5, 0.4916], ["Si", 0.3333, 0.8333, 0.4916], ["Si", 0.1667, 1.0, 0.4916], ["Si", 0.3333, 0.3333, 0.4916], ["Si", 0.5, 0.6667, 0.4916], ["Si", 0.5, 0.1667, 0.4916], ["Si", 0.6667, 0.5, 0.4916], ["Si", 0.8333, 0.8333, 0.4916], ["Si", 0.6667, 1.0, 0.4916], ["Si", 0.8333, 0.3333, 0.4916], ["Si", 0.0, 0.6667, 0.4916], ["Si", 0.0, 0.1667, 0.4916], ["C", 0.1667, 0.6667, 0.4778], ["C", 0.3333, 0.0, 0.4778], ["C", 0.1667, 0.1667, 0.4778], ["C", 0.3333, 0.5, 0.4778], ["C", 0.5, 0.8333, 0.4778], ["C", 0.5, 0.3333, 0.4778], ["C", 0.6667, 0.6667, 0.4778], ["C", 0.8333, 0.0, 0.4778], ["C", 0.6667, 0.1667, 0.4778], ["C", 0.8333, 0.5, 0.4778], ["C", 0.0, 0.8333, 0.4778], ["C", 0.0, 0.3333, 0.4778], ["Si", 0.1667, 0.6667, 0.4363], ["Si", 0.3333, 0.0, 0.4363], ["Si", 0.1667, 0.1667, 0.4363], ["Si", 0.3333, 0.5, 0.4363], ["Si", 0.5, 0.8333, 0.4363], ["Si", 0.5, 0.3333, 0.4363], ["Si", 0.6667, 0.6667, 0.4363], ["Si", 0.8333, 0.0, 0.4363], ["Si", 0.6667, 0.1667, 0.4363], ["Si", 0.8333, 0.5, 0.4363], ["Si", 0.0, 0.8333, 0.4363], ["Si", 0.0, 0.3333, 0.4363], ["C", 1.0, 0.5, 0.4226], ["C", 0.1667, 0.8333, 0.4226], ["C", 0.0, 0.0, 0.4226], ["C", 0.1667, 0.3333, 0.4226], ["C", 0.3333, 0.6667, 0.4226], ["C", 0.3333, 0.1667, 0.4226], ["C", 0.5, 0.5, 0.4226], ["C", 0.6667, 0.8333, 0.4226], ["C", 0.5, 1.0, 0.4226], ["C", 0.6667, 0.3333, 0.4226], ["C", 0.8333, 0.6667, 0.4226], ["C", 0.8333, 0.1667, 0.4226], ["Si", 1.0, 0.5, 0.3809], ["Si", 0.1667, 0.8333, 0.3809], ["Si", 0.0, 0.0, 0.3809], ["Si", 0.1667, 0.3333, 0.3809], ["Si", 0.3333, 0.6667, 0.3809], ["Si", 0.3333, 0.1667, 0.3809], ["Si", 0.5, 0.5, 0.3809], ["Si", 0.6667, 0.8333, 0.3809], ["Si", 0.5, 1.0, 0.3809], ["Si", 0.6667, 0.3333, 0.3809], ["Si", 0.8333, 0.6667, 0.3809], ["Si", 0.8333, 0.1667, 0.3809], ["C", 0.1667, 0.6667, 0.3671], ["C", 0.3333, 0.0, 0.3671], ["C", 0.1667, 0.1667, 0.3671], ["C", 0.3333, 0.5, 0.3671], ["C", 0.5, 0.8333, 0.3671], ["C", 0.5, 0.3333, 0.3671], ["C", 0.6667, 0.6667, 0.3671], ["C", 0.8333, 0.0, 0.3671], ["C", 0.6667, 0.1667, 0.3671], ["C", 0.8333, 0.5, 0.3671], ["C", 0.0, 0.8333, 0.3671], ["C", 0.0, 0.3333, 0.3671], ["H", 0.1667, 0.6667, 0.3436], ["H", 0.3333, 0.0, 0.3436], ["H", 0.1667, 0.1667, 0.3436], ["H", 0.3333, 0.5, 0.3436], ["H", 0.5, 0.8333, 0.3436], ["H", 0.5, 0.3333, 0.3436], ["H", 0.6667, 0.6667, 0.3436], ["H", 0.8333, 0.0, 0.3436], ["H", 0.6667, 0.1667, 0.3436], ["H", 0.8333, 0.5, 0.3436], ["H", 0.0, 0.8333, 0.3436], ["H", 0.0, 0.3333, 0.3436], ["Si", 0.0012, 0.5011, 0.0004], ["Si", 0.1683, 0.8334, 0.9992], ["Si", 0.0048, 0.0075, 0.003], ["Si", 0.1727, 0.3386, 0.0021], ["Si", 0.3371, 0.6662, 0.0003], ["Si", 0.3351, 0.1666, 0.0008], ["Si", 0.5032, 0.5056, 0.0001], ["Si", 0.6788, 0.8429, 0.9981], ["Si", 0.508, 0.0022, 0.998], ["Si", 0.6696, 0.3342, 0.9977], ["Si", 0.8355, 0.6679, 0.9974], ["Si", 0.8385, 0.1765, 0.0022], ["C", 0.1698, 0.668, 0.0132], ["C", 0.338, 0.0006, 0.0125], ["C", 0.1713, 0.1701, 0.0154], ["C", 0.338, 0.5032, 0.0154], ["C", 0.506, 0.835, 0.0122], ["C", 0.5035, 0.3361, 0.012], ["C", 0.6718, 0.6716, 0.0122], ["C", 0.8381, 0.007, 0.0146], ["C", 0.6684, 0.1698, 0.014], ["C", 0.8344, 0.5026, 0.013], ["C", 0.001, 0.8361, 0.0126], ["C", 0.0061, 0.339, 0.0152], ["Si", 0.1672, 0.6667, 0.0551], ["Si", 0.3345, 0.9999, 0.0548], ["Si", 0.1674, 0.1672, 0.0564], ["Si", 0.3341, 0.5007, 0.0561], ["Si", 0.5013, 0.8337, 0.0547], ["Si", 0.5012, 0.3339, 0.0548], ["Si", 0.6677, 0.6677, 0.0547], ["Si", 0.8335, 0.0008, 0.0559], ["Si", 0.6664, 0.1672, 0.0553], ["Si", 0.833, 0.5004, 0.0548], ["Si", 0.9996, 0.8331, 0.055], ["Si", 0.001, 0.3346, 0.0561], ["C", 0.1667, 0.5, 0.0691], ["C", 0.3333, 0.8333, 0.0691], ["C", 0.1667, 1.0, 0.0691], ["C", 0.3333, 0.3333, 0.0691], ["C", 0.5, 0.6667, 0.0691], ["C", 0.5, 0.1667, 0.0691], ["C", 0.6667, 0.5, 0.0691], ["C", 0.8333, 0.8333, 0.0691], ["C", 0.6667, 1.0, 0.0691], ["C", 0.8333, 0.3333, 0.0691], ["C", 0.0, 0.6667, 0.0691], ["C", 0.0, 0.1667, 0.0691], ["Si", 0.1667, 0.5, 0.1107], ["Si", 0.3333, 0.8333, 0.1107], ["Si", 0.1667, 1.0, 0.1107], ["Si", 0.3333, 0.3333, 0.1107], ["Si", 0.5, 0.6667, 0.1107], ["Si", 0.5, 0.1667, 0.1107], ["Si", 0.6667, 0.5, 0.1107], ["Si", 0.8333, 0.8333, 0.1107], ["Si", 0.6667, 1.0, 0.1107], ["Si", 0.8333, 0.3333, 0.1107], ["Si", 0.0, 0.6667, 0.1107], ["Si", 0.0, 0.1667, 0.1107], ["C", 0.1667, 0.6667, 0.1245], ["C", 0.3333, 0.0, 0.1245], ["C", 0.1667, 0.1667, 0.1245], ["C", 0.3333, 0.5, 0.1245], ["C", 0.5, 0.8333, 0.1245], ["C", 0.5, 0.3333, 0.1245], ["C", 0.6667, 0.6667, 0.1245], ["C", 0.8333, 0.0, 0.1245], ["C", 0.6667, 0.1667, 0.1245], ["C", 0.8333, 0.5, 0.1245], ["C", 0.0, 0.8333, 0.1245], ["C", 0.0, 0.3333, 0.1245], ["Si", 0.1667, 0.6667, 0.166], ["Si", 0.3333, 0.0, 0.166], ["Si", 0.1667, 0.1667, 0.166], ["Si", 0.3333, 0.5, 0.166], ["Si", 0.5, 0.8333, 0.166], ["Si", 0.5, 0.3333, 0.166], ["Si", 0.6667, 0.6667, 0.166], ["Si", 0.8333, 0.0, 0.166], ["Si", 0.6667, 0.1667, 0.166], ["Si", 0.8333, 0.5, 0.166], ["Si", 0.0, 0.8333, 0.166], ["Si", 0.0, 0.3333, 0.166], ["C", 1.0, 0.5, 0.1797], ["C", 0.1667, 0.8333, 0.1797], ["C", 0.0, 0.0, 0.1797], ["C", 0.1667, 0.3333, 0.1797], ["C", 0.3333, 0.6667, 0.1797], ["C", 0.3333, 0.1667, 0.1797], ["C", 0.5, 0.5, 0.1797], ["C", 0.6667, 0.8333, 0.1797], ["C", 0.5, 1.0, 0.1797], ["C", 0.6667, 0.3333, 0.1797], ["C", 0.8333, 0.6667, 0.1797], ["C", 0.8333, 0.1667, 0.1797], ["Si", 1.0, 0.5, 0.2214], ["Si", 0.1667, 0.8333, 0.2214], ["Si", 0.0, 0.0, 0.2214], ["Si", 0.1667, 0.3333, 0.2214], ["Si", 0.3333, 0.6667, 0.2214], ["Si", 0.3333, 0.1667, 0.2214], ["Si", 0.5, 0.5, 0.2214], ["Si", 0.6667, 0.8333, 0.2214], ["Si", 0.5, 1.0, 0.2214], ["Si", 0.6667, 0.3333, 0.2214], ["Si", 0.8333, 0.6667, 0.2214], ["Si", 0.8333, 0.1667, 0.2214], ["C", 0.1667, 0.6667, 0.2352], ["C", 0.3333, 0.0, 0.2352], ["C", 0.1667, 0.1667, 0.2352], ["C", 0.3333, 0.5, 0.2352], ["C", 0.5, 0.8333, 0.2352], ["C", 0.5, 0.3333, 0.2352], ["C", 0.6667, 0.6667, 0.2352], ["C", 0.8333, 0.0, 0.2352], ["C", 0.6667, 0.1667, 0.2352], ["C", 0.8333, 0.5, 0.2352], ["C", 0.0, 0.8333, 0.2352], ["C", 0.0, 0.3333, 0.2352], ["H", 0.1667, 0.6667, 0.2587], ["H", 0.3333, 0.0, 0.2587], ["H", 0.1667, 0.1667, 0.2587], ["H", 0.3333, 0.5, 0.2587], ["H", 0.5, 0.8333, 0.2587], ["H", 0.5, 0.3333, 0.2587], ["H", 0.6667, 0.6667, 0.2587], ["H", 0.8333, 0.0, 0.2587], ["H", 0.6667, 0.1667, 0.2587], ["H", 0.8333, 0.5, 0.2587], ["H", 0.0, 0.8333, 0.2587], ["H", 0.0, 0.3333, 0.2587], ["O", 0.0996, 0.3379, 0.8864], ["Si", 0.0356, 0.1635, 0.8938], ["N", 0.4982, 0.0313, 0.6448], ["O", 0.8941, 0.0828, 0.9163], ["O", 0.8826, 0.6408, 0.752], ["O", 0.0161, 0.0503, 0.965], ["O", 0.7237, 0.474, 0.9152], ["O", 0.875, 0.7129, 0.8516], ["Si", 0.999, 0.1857, 0.8076], ["O", 0.2794, 0.7816, 0.681], ["O", 0.9809, 0.4782, 0.9647], ["N", 0.0451, 0.5367, 0.6451], ["Si", 0.0883, 0.9, 0.7092], ["N", 0.1609, 0.8436, 0.7368], ["Si", 0.4879, 0.6708, 0.6555], ["N", 0.6367, 0.1633, 0.9136], ["O", 0.711, 0.6218, 0.7952], ["Si", 0.0123, 0.7069, 0.84], ["O", 0.3465, 0.934, 0.9208], ["Si", 0.3056, 0.1888, 0.8905], ["Si", 0.2535, 0.6718, 0.8481], ["Si", 0.3697, 0.9591, 0.675], ["N", 0.4846, 0.2872, 0.8982], ["Si", 0.122, 0.9821, 0.8053], ["N", 0.2375, 0.6229, 0.8106], ["Si", 0.852, 0.3364, 0.9471], ["N", 0.7266, 0.8801, 0.9613], ["Si", 0.6089, 0.3074, 0.9245], ["Si", 0.8952, 0.8376, 0.6622], ["Si", 0.594, 0.0552, 0.7285], ["O", 0.6567, 0.4405, 0.7122], ["Si", 0.82, 0.6405, 0.9254], ["Si", 0.3374, 0.499, 0.9499], ["N", 0.0767, 0.616, 0.8617], ["N", 0.3699, 0.8557, 0.855], ["Al", 0.3008, 0.2756, 0.7744], ["N", 0.4724, 0.5061, 0.6423], ["O", 0.6293, 0.8011, 0.6376], ["O", 0.3972, 0.6466, 0.7489], ["N", 0.8996, 0.3765, 0.9096], ["O", 0.7473, 0.2615, 0.6826], ["Si", 0.2092, 0.6962, 0.6501], ["O", 0.7193, 0.7475, 0.728], ["N", 0.5545, 0.8681, 0.9099], ["O", 0.2849, 0.0271, 0.7879], ["N", 0.3464, 0.6029, 0.8656], ["N", 0.4873, 0.6762, 0.6914], ["Si", 0.2152, 0.4912, 0.7374], ["O", 0.169, 0.4908, 0.7034], ["N", 0.9686, 0.6087, 0.8058], ["Al", 0.0413, 0.6331, 0.739], ["N", 0.4343, 0.1575, 0.843], ["O", 0.7051, 0.2269, 0.7352], ["Si", 0.3992, 0.6679, 0.7914], ["Si", 0.7646, 0.2428, 0.8861], ["O", 0.6642, 0.8104, 0.8572], ["O", 0.8053, 0.9066, 0.6793], ["Si", 0.0288, 0.554, 0.8982], ["O", 0.2981, 0.3089, 0.8681], ["N", 0.9225, 0.5033, 0.7103], ["N", 0.1056, 0.5272, 0.7597], ["Si", 0.3195, 0.3496, 0.6537], ["O", 0.4896, 0.5151, 0.9639], ["Si", 0.8596, 0.0474, 0.9507], ["O", 0.5242, 0.9992, 0.9627], ["Al", 0.8143, 0.9871, 0.8509], ["N", 0.7273, 0.3317, 0.8574], ["N", 0.0273, 0.9894, 0.6429], ["O", 0.9897, 0.0578, 0.866], ["O", 0.1775, 0.6209, 0.9164], ["O", 0.7985, 0.1628, 0.638], ["O", 0.3093, 0.1587, 0.9647], ["Si", 0.8775, 0.6798, 0.7867], ["N", 0.8515, 0.1893, 0.9643], ["N", 0.1476, 0.8903, 0.8334], ["Si", 0.1826, 0.1831, 0.9508], ["Si", 0.5515, 0.7447, 0.723], ["Si", 0.1823, 0.1965, 0.7205], ["Al", 0.7928, 0.6239, 0.7165], ["Si", 0.5549, 0.4934, 0.809], ["O", 0.1512, 0.8177, 0.9645], ["N", 0.6406, 0.1477, 0.8044], ["N", 0.0186, 0.0219, 0.7209], ["N", 0.3445, 0.6741, 0.6373], ["O", 0.9745, 0.8587, 0.7892], ["N", 0.3277, 0.2016, 0.6388], ["Si", 0.5136, 0.9863, 0.9261], ["Si", 0.279, 0.4418, 0.8823], ["O", 0.6655, 0.3245, 0.6368], ["N", 0.7406, 0.7157, 0.9063], ["N", 0.1389, 0.1574, 0.8002], ["N", 0.9391, 0.7677, 0.6925], ["N", 0.1719, 0.1649, 0.9149], ["Si", 0.7731, 0.2345, 0.8315], ["Si", 0.5559, 0.9866, 0.7879], ["O", 0.1875, 0.8264, 0.6353], ["N", 0.5811, 0.4836, 0.8461], ["N", 0.2294, 0.9936, 0.6843], ["N", 0.4806, 0.3362, 0.7893], ["Al", 0.0202, 0.4679, 0.6827], ["N", 0.6695, 0.9426, 0.7276], ["Si", 0.7517, 0.3598, 0.7113], ["O", 0.9864, 0.6795, 0.9137], ["Al", 0.4969, 0.8001, 0.8726], ["O", 0.8322, 0.6656, 0.9613], ["N", 0.1958, 0.3401, 0.9641], ["O", 0.4331, 0.5414, 0.8003], ["Al", 0.6529, 0.7932, 0.9257], ["N", 0.2251, 0.2449, 0.6846], ["O", 0.3545, 0.4862, 0.9155], ["Si", 0.0643, 0.5164, 0.7967], ["Si", 0.6694, 0.1873, 0.6517], ["Si", 0.3005, 0.9924, 0.7525], ["N", 0.683, 0.3253, 0.9601], ["Si", 0.8238, 0.9274, 0.7148], ["Al", 0.7051, 0.6651, 0.8658], ["O", 0.3341, 0.6393, 0.9643], ["N", 0.7851, 0.1365, 0.8608], ["O", 0.1782, 0.3465, 0.6372], ["O", 0.8268, 0.7037, 0.6387], ["Al", 0.4823, 0.1836, 0.8047], ["Si", 0.5571, 0.3217, 0.8606], ["Si", 0.3119, 0.9803, 0.8536], ["O", 0.2888, 0.1416, 0.7411], ["N", 0.963, 0.3269, 0.8108], ["Al", 0.1887, 0.7808, 0.93], ["O", 0.2454, 0.0213, 0.8822], ["N", 0.221, 0.3367, 0.7447], ["Si", 0.1891, 0.0936, 0.6616], ["N", 0.4679, 0.003, 0.7571], ["O", 0.855, 0.0362, 0.8134], ["O", 0.4892, 0.0351, 0.701], ["N", 0.5328, 0.8325, 0.7974]]}, "structure_after_r2scan": {"lattice_angstrom": [[9.228, 5.328, 0.0], [-9.228, 5.328, 0.0], [0.0, 0.0, 45.499]], "sites_fractional": [["Si", 0.0032, 0.5026, 0.6063], ["Si", 0.1664, 0.8309, 0.5999], ["Si", 0.0042, 0.9982, 0.6044], ["Si", 0.1643, 0.3343, 0.6014], ["Si", 0.3348, 0.6652, 0.5998], ["Si", 0.3313, 0.1712, 0.6018], ["Si", 0.4945, 0.4987, 0.6033], ["Si", 0.6575, 0.8272, 0.6025], ["Si", 0.4929, 0.0006, 0.6046], ["Si", 0.6648, 0.3337, 0.6014], ["Si", 0.8294, 0.6709, 0.6027], ["Si", 0.8265, 0.1627, 0.6021], ["C", 0.1647, 0.6629, 0.5877], ["C", 0.3309, 0.0025, 0.5888], ["C", 0.1625, 0.1659, 0.5882], ["C", 0.3314, 0.4979, 0.5869], ["C", 0.4987, 0.8378, 0.5882], ["C", 0.4996, 0.3355, 0.5886], ["C", 0.6617, 0.6639, 0.5884], ["C", 0.8321, 0.996, 0.5911], ["C", 0.6614, 0.1642, 0.5881], ["C", 0.8348, 0.5034, 0.591], ["C", 0.9989, 0.8321, 0.5885], ["C", 0.9953, 0.3327, 0.5902], ["Si", 0.1655, 0.6648, 0.5467], ["Si", 0.3338, 0.0009, 0.5471], ["Si", 0.1652, 0.1658, 0.547], ["Si", 0.3334, 0.4994, 0.5464], ["Si", 0.5002, 0.8352, 0.547], ["Si", 0.4999, 0.3343, 0.5471], ["Si", 0.6651, 0.6654, 0.5471], ["Si", 0.8334, 0.9989, 0.5479], ["Si", 0.6648, 0.1652, 0.547], ["Si", 0.8345, 0.5011, 0.548], ["Si", 0.9996, 0.8333, 0.547], ["Si", 0.9992, 0.334, 0.5477], ["C", 0.1667, 0.5, 0.5332], ["C", 0.3333, 0.8333, 0.5332], ["C", 0.1667, 1.0, 0.5332], ["C", 0.3333, 0.3333, 0.5332], ["C", 0.5, 0.6667, 0.5332], ["C", 0.5, 0.1667, 0.5332], ["C", 0.6667, 0.5, 0.5332], ["C", 0.8333, 0.8333, 0.5332], ["C", 0.6667, 1.0, 0.5332], ["C", 0.8333, 0.3333, 0.5332], ["C", 0.0, 0.6667, 0.5332], ["C", 0.0, 0.1667, 0.5332], ["Si", 0.1667, 0.5, 0.4916], ["Si", 0.3333, 0.8333, 0.4916], ["Si", 0.1667, 1.0, 0.4916], ["Si", 0.3333, 0.3333, 0.4916], ["Si", 0.5, 0.6667, 0.4916], ["Si", 0.5, 0.1667, 0.4916], ["Si", 0.6667, 0.5, 0.4916], ["Si", 0.8333, 0.8333, 0.4916], ["Si", 0.6667, 1.0, 0.4916], ["Si", 0.8333, 0.3333, 0.4916], ["Si", 0.0, 0.6667, 0.4916], ["Si", 0.0, 0.1667, 0.4916], ["C", 0.1667, 0.6667, 0.4778], ["C", 0.3333, 0.0, 0.4778], ["C", 0.1667, 0.1667, 0.4778], ["C", 0.3333, 0.5, 0.4778], ["C", 0.5, 0.8333, 0.4778], ["C", 0.5, 0.3333, 0.4778], ["C", 0.6667, 0.6667, 0.4778], ["C", 0.8333, 0.0, 0.4778], ["C", 0.6667, 0.1667, 0.4778], ["C", 0.8333, 0.5, 0.4778], ["C", 0.0, 0.8333, 0.4778], ["C", 0.0, 0.3333, 0.4778], ["Si", 0.1667, 0.6667, 0.4363], ["Si", 0.3333, 0.0, 0.4363], ["Si", 0.1667, 0.1667, 0.4363], ["Si", 0.3333, 0.5, 0.4363], ["Si", 0.5, 0.8333, 0.4363], ["Si", 0.5, 0.3333, 0.4363], ["Si", 0.6667, 0.6667, 0.4363], ["Si", 0.8333, 0.0, 0.4363], ["Si", 0.6667, 0.1667, 0.4363], ["Si", 0.8333, 0.5, 0.4363], ["Si", 0.0, 0.8333, 0.4363], ["Si", 0.0, 0.3333, 0.4363], ["C", 1.0, 0.5, 0.4226], ["C", 0.1667, 0.8333, 0.4226], ["C", 0.0, 0.0, 0.4226], ["C", 0.1667, 0.3333, 0.4226], ["C", 0.3333, 0.6667, 0.4226], ["C", 0.3333, 0.1667, 0.4226], ["C", 0.5, 0.5, 0.4226], ["C", 0.6667, 0.8333, 0.4226], ["C", 0.5, 1.0, 0.4226], ["C", 0.6667, 0.3333, 0.4226], ["C", 0.8333, 0.6667, 0.4226], ["C", 0.8333, 0.1667, 0.4226], ["Si", 1.0, 0.5, 0.3809], ["Si", 0.1667, 0.8333, 0.3809], ["Si", 0.0, 0.0, 0.3809], ["Si", 0.1667, 0.3333, 0.3809], ["Si", 0.3333, 0.6667, 0.3809], ["Si", 0.3333, 0.1667, 0.3809], ["Si", 0.5, 0.5, 0.3809], ["Si", 0.6667, 0.8333, 0.3809], ["Si", 0.5, 1.0, 0.3809], ["Si", 0.6667, 0.3333, 0.3809], ["Si", 0.8333, 0.6667, 0.3809], ["Si", 0.8333, 0.1667, 0.3809], ["C", 0.1667, 0.6667, 0.3671], ["C", 0.3333, 0.0, 0.3671], ["C", 0.1667, 0.1667, 0.3671], ["C", 0.3333, 0.5, 0.3671], ["C", 0.5, 0.8333, 0.3671], ["C", 0.5, 0.3333, 0.3671], ["C", 0.6667, 0.6667, 0.3671], ["C", 0.8333, 0.0, 0.3671], ["C", 0.6667, 0.1667, 0.3671], ["C", 0.8333, 0.5, 0.3671], ["C", 0.0, 0.8333, 0.3671], ["C", 0.0, 0.3333, 0.3671], ["H", 0.1667, 0.6667, 0.3436], ["H", 0.3333, 0.0, 0.3436], ["H", 0.1667, 0.1667, 0.3436], ["H", 0.3333, 0.5, 0.3436], ["H", 0.5, 0.8333, 0.3436], ["H", 0.5, 0.3333, 0.3436], ["H", 0.6667, 0.6667, 0.3436], ["H", 0.8333, 0.0, 0.3436], ["H", 0.6667, 0.1667, 0.3436], ["H", 0.8333, 0.5, 0.3436], ["H", 0.0, 0.8333, 0.3436], ["H", 0.0, 0.3333, 0.3436], ["Si", 0.9986, 0.4971, 0.0003], ["Si", 0.1661, 0.8295, 0.9989], ["Si", 0.0028, 0.0034, 0.0031], ["Si", 0.1705, 0.3346, 0.0021], ["Si", 0.3347, 0.6625, 0.0002], ["Si", 0.3333, 0.1631, 0.0009], ["Si", 0.5013, 0.5025, 0.0], ["Si", 0.6763, 0.8383, 0.9982], ["Si", 0.5052, 0.9976, 0.9981], ["Si", 0.6673, 0.33, 0.9976], ["Si", 0.8331, 0.6634, 0.9972], ["Si", 0.8363, 0.1722, 0.0022], ["C", 0.1677, 0.6644, 0.0131], ["C", 0.3361, 0.9973, 0.0125], ["C", 0.1695, 0.1666, 0.0155], ["C", 0.336, 0.4999, 0.0154], ["C", 0.5036, 0.8312, 0.0123], ["C", 0.5015, 0.3332, 0.0119], ["C", 0.6702, 0.6679, 0.0123], ["C", 0.8363, 0.0034, 0.0147], ["C", 0.6663, 0.166, 0.014], ["C", 0.8326, 0.4992, 0.013], ["C", 0.9992, 0.8325, 0.0124], ["C", 0.0041, 0.3356, 0.0151], ["Si", 0.1668, 0.666, 0.055], ["Si", 0.3342, 0.9992, 0.0547], ["Si", 0.1672, 0.1668, 0.0563], ["Si", 0.3338, 0.5002, 0.056], ["Si", 0.5008, 0.8328, 0.0546], ["Si", 0.5009, 0.3334, 0.0547], ["Si", 0.6673, 0.667, 0.0546], ["Si", 0.8332, 0.0003, 0.0559], ["Si", 0.6661, 0.1666, 0.0552], ["Si", 0.8326, 0.4998, 0.0547], ["Si", 0.9993, 0.8325, 0.0549], ["Si", 0.0009, 0.3341, 0.056], ["C", 0.1667, 0.5, 0.0691], ["C", 0.3333, 0.8333, 0.0691], ["C", 0.1667, 1.0, 0.0691], ["C", 0.3333, 0.3333, 0.0691], ["C", 0.5, 0.6667, 0.0691], ["C", 0.5, 0.1667, 0.0691], ["C", 0.6667, 0.5, 0.0691], ["C", 0.8333, 0.8333, 0.0691], ["C", 0.6667, 1.0, 0.0691], ["C", 0.8333, 0.3333, 0.0691], ["C", 0.0, 0.6667, 0.0691], ["C", 0.0, 0.1667, 0.0691], ["Si", 0.1667, 0.5, 0.1107], ["Si", 0.3333, 0.8333, 0.1107], ["Si", 0.1667, 1.0, 0.1107], ["Si", 0.3333, 0.3333, 0.1107], ["Si", 0.5, 0.6667, 0.1107], ["Si", 0.5, 0.1667, 0.1107], ["Si", 0.6667, 0.5, 0.1107], ["Si", 0.8333, 0.8333, 0.1107], ["Si", 0.6667, 1.0, 0.1107], ["Si", 0.8333, 0.3333, 0.1107], ["Si", 0.0, 0.6667, 0.1107], ["Si", 0.0, 0.1667, 0.1107], ["C", 0.1667, 0.6667, 0.1245], ["C", 0.3333, 0.0, 0.1245], ["C", 0.1667, 0.1667, 0.1245], ["C", 0.3333, 0.5, 0.1245], ["C", 0.5, 0.8333, 0.1245], ["C", 0.5, 0.3333, 0.1245], ["C", 0.6667, 0.6667, 0.1245], ["C", 0.8333, 0.0, 0.1245], ["C", 0.6667, 0.1667, 0.1245], ["C", 0.8333, 0.5, 0.1245], ["C", 0.0, 0.8333, 0.1245], ["C", 0.0, 0.3333, 0.1245], ["Si", 0.1667, 0.6667, 0.166], ["Si", 0.3333, 0.0, 0.166], ["Si", 0.1667, 0.1667, 0.166], ["Si", 0.3333, 0.5, 0.166], ["Si", 0.5, 0.8333, 0.166], ["Si", 0.5, 0.3333, 0.166], ["Si", 0.6667, 0.6667, 0.166], ["Si", 0.8333, 0.0, 0.166], ["Si", 0.6667, 0.1667, 0.166], ["Si", 0.8333, 0.5, 0.166], ["Si", 0.0, 0.8333, 0.166], ["Si", 0.0, 0.3333, 0.166], ["C", 1.0, 0.5, 0.1797], ["C", 0.1667, 0.8333, 0.1797], ["C", 0.0, 0.0, 0.1797], ["C", 0.1667, 0.3333, 0.1797], ["C", 0.3333, 0.6667, 0.1797], ["C", 0.3333, 0.1667, 0.1797], ["C", 0.5, 0.5, 0.1797], ["C", 0.6667, 0.8333, 0.1797], ["C", 0.5, 1.0, 0.1797], ["C", 0.6667, 0.3333, 0.1797], ["C", 0.8333, 0.6667, 0.1797], ["C", 0.8333, 0.1667, 0.1797], ["Si", 1.0, 0.5, 0.2214], ["Si", 0.1667, 0.8333, 0.2214], ["Si", 0.0, 0.0, 0.2214], ["Si", 0.1667, 0.3333, 0.2214], ["Si", 0.3333, 0.6667, 0.2214], ["Si", 0.3333, 0.1667, 0.2214], ["Si", 0.5, 0.5, 0.2214], ["Si", 0.6667, 0.8333, 0.2214], ["Si", 0.5, 1.0, 0.2214], ["Si", 0.6667, 0.3333, 0.2214], ["Si", 0.8333, 0.6667, 0.2214], ["Si", 0.8333, 0.1667, 0.2214], ["C", 0.1667, 0.6667, 0.2352], ["C", 0.3333, 0.0, 0.2352], ["C", 0.1667, 0.1667, 0.2352], ["C", 0.3333, 0.5, 0.2352], ["C", 0.5, 0.8333, 0.2352], ["C", 0.5, 0.3333, 0.2352], ["C", 0.6667, 0.6667, 0.2352], ["C", 0.8333, 0.0, 0.2352], ["C", 0.6667, 0.1667, 0.2352], ["C", 0.8333, 0.5, 0.2352], ["C", 0.0, 0.8333, 0.2352], ["C", 0.0, 0.3333, 0.2352], ["H", 0.1667, 0.6667, 0.2587], ["H", 0.3333, 0.0, 0.2587], ["H", 0.1667, 0.1667, 0.2587], ["H", 0.3333, 0.5, 0.2587], ["H", 0.5, 0.8333, 0.2587], ["H", 0.5, 0.3333, 0.2587], ["H", 0.6667, 0.6667, 0.2587], ["H", 0.8333, 0.0, 0.2587], ["H", 0.6667, 0.1667, 0.2587], ["H", 0.8333, 0.5, 0.2587], ["H", 0.0, 0.8333, 0.2587], ["H", 0.0, 0.3333, 0.2587], ["O", 0.0934, 0.3219, 0.8863], ["Si", 0.03, 0.148, 0.8937], ["N", 0.497, 0.0262, 0.6449], ["O", 0.8895, 0.0704, 0.9164], ["O", 0.8772, 0.6278, 0.7522], ["O", 0.0138, 0.0455, 0.9652], ["O", 0.7184, 0.4618, 0.9146], ["O", 0.8674, 0.6967, 0.8514], ["Si", 0.9913, 0.168, 0.8078], ["O", 0.2773, 0.774, 0.6812], ["O", 0.9759, 0.4704, 0.9647], ["N", 0.0412, 0.5298, 0.6452], ["Si", 0.0846, 0.8879, 0.7091], ["N", 0.156, 0.8306, 0.7366], ["Si", 0.4833, 0.663, 0.6553], ["N", 0.6345, 0.1511, 0.9141], ["O", 0.7032, 0.606, 0.7951], ["Si", 0.0053, 0.691, 0.84], ["O", 0.3423, 0.9219, 0.9208], ["Si", 0.2994, 0.1733, 0.8909], ["Si", 0.2464, 0.6554, 0.8481], ["Si", 0.368, 0.9512, 0.6751], ["N", 0.4785, 0.2703, 0.8985], ["Si", 0.1156, 0.9659, 0.8056], ["N", 0.2294, 0.6056, 0.8107], ["Si", 0.8482, 0.3275, 0.947], ["N", 0.7248, 0.8728, 0.9614], ["Si", 0.6052, 0.2952, 0.9245], ["Si", 0.8936, 0.829, 0.6621], ["Si", 0.5894, 0.0405, 0.7286], ["O", 0.6499, 0.4245, 0.7125], ["Si", 0.8141, 0.6281, 0.9252], ["Si", 0.3338, 0.4929, 0.9498], ["N", 0.0694, 0.5999, 0.8616], ["N", 0.3628, 0.8391, 0.8553], ["Al", 0.294, 0.2604, 0.7745], ["N", 0.4686, 0.499, 0.6421], ["O", 0.6245, 0.794, 0.6375], ["O", 0.3904, 0.6297, 0.7485], ["N", 0.8953, 0.3653, 0.9096], ["O", 0.7565, 0.2595, 0.6822], ["Si", 0.2053, 0.6879, 0.6505], ["O", 0.7126, 0.7302, 0.7273], ["N", 0.5479, 0.8532, 0.9103], ["O", 0.2789, 0.0107, 0.7881], ["N", 0.3392, 0.5866, 0.8656], ["N", 0.4792, 0.6627, 0.6913], ["Si", 0.2053, 0.4739, 0.7371], ["O", 0.1551, 0.4714, 0.7033], ["N", 0.9614, 0.5926, 0.8058], ["Al", 0.0371, 0.6216, 0.7394], ["N", 0.4265, 0.1417, 0.8431], ["O", 0.7041, 0.2118, 0.7348], ["Si", 0.3903, 0.6501, 0.7915], ["Si", 0.7611, 0.2294, 0.8863], ["O", 0.6561, 0.7949, 0.8573], ["O", 0.8015, 0.8951, 0.6792], ["Si", 0.0239, 0.542, 0.8982], ["O", 0.292, 0.2934, 0.8685], ["N", 0.9161, 0.4959, 0.7105], ["N", 0.0981, 0.5116, 0.7596], ["Si", 0.3165, 0.3423, 0.6539], ["O", 0.4873, 0.5131, 0.9638], ["Si", 0.8561, 0.0398, 0.9509], ["O", 0.5193, 0.9901, 0.9629], ["Al", 0.8078, 0.9712, 0.8515], ["N", 0.7193, 0.3143, 0.8574], ["N", 0.0259, 0.982, 0.6429], ["O", 0.9834, 0.0399, 0.8663], ["O", 0.1729, 0.61, 0.9164], ["O", 0.7972, 0.1571, 0.6377], ["O", 0.3066, 0.1532, 0.9648], ["Si", 0.87, 0.6636, 0.7869], ["N", 0.8497, 0.1824, 0.9643], ["N", 0.1417, 0.8737, 0.8334], ["Si", 0.1799, 0.1772, 0.9509], ["Si", 0.5446, 0.7288, 0.723], ["Si", 0.1765, 0.1834, 0.7206], ["Al", 0.7909, 0.6082, 0.716], ["Si", 0.5473, 0.4766, 0.8089], ["O", 0.1474, 0.81, 0.9643], ["N", 0.6331, 0.1306, 0.8047], ["N", 0.0133, 0.0092, 0.7206], ["N", 0.3417, 0.6692, 0.6372], ["O", 0.968, 0.8423, 0.7895], ["N", 0.3248, 0.195, 0.6388], ["Si", 0.5091, 0.9735, 0.9263], ["Si", 0.2727, 0.4264, 0.8825], ["O", 0.665, 0.3184, 0.6371], ["N", 0.7356, 0.7038, 0.9061], ["N", 0.1313, 0.14, 0.7999], ["N", 0.9354, 0.7566, 0.692], ["N", 0.1662, 0.151, 0.9153], ["Si", 0.7666, 0.2183, 0.8317], ["Si", 0.5482, 0.9696, 0.7882], ["O", 0.1862, 0.8191, 0.6353], ["N", 0.5744, 0.4679, 0.8461], ["N", 0.2269, 0.9845, 0.6843], ["N", 0.4742, 0.3197, 0.7892], ["Al", 0.0058, 0.4517, 0.6822], ["N", 0.6635, 0.9265, 0.7276], ["Si", 0.7483, 0.3477, 0.712], ["O", 0.9812, 0.6673, 0.9138], ["Al", 0.4887, 0.7834, 0.8731], ["O", 0.8264, 0.6551, 0.9611], ["N", 0.1939, 0.3343, 0.964], ["O", 0.4255, 0.524, 0.7999], ["Al", 0.652, 0.7843, 0.926], ["N", 0.2244, 0.2361, 0.6849], ["O", 0.3491, 0.4743, 0.9155], ["Si", 0.0559, 0.4992, 0.7967], ["Si", 0.669, 0.181, 0.6519], ["Si", 0.2949, 0.9787, 0.7526], ["N", 0.6789, 0.3165, 0.96], ["Si", 0.818, 0.9117, 0.7146], ["Al", 0.6983, 0.6499, 0.8657], ["O", 0.3294, 0.6332, 0.9641], ["N", 0.7807, 0.122, 0.861], ["O", 0.1762, 0.3399, 0.6373], ["O", 0.8235, 0.6978, 0.6382], ["Al", 0.4747, 0.1672, 0.8048], ["Si", 0.5504, 0.3063, 0.8607], ["Si", 0.3048, 0.9639, 0.8539], ["O", 0.283, 0.1278, 0.7414], ["N", 0.9541, 0.3088, 0.8107], ["Al", 0.1837, 0.7693, 0.9301], ["O", 0.2376, 0.0058, 0.8823], ["N", 0.214, 0.3217, 0.7448], ["Si", 0.1877, 0.0858, 0.6617], ["N", 0.4626, 0.9883, 0.7569], ["O", 0.848, 0.0187, 0.8139], ["O", 0.4901, 0.0278, 0.7007], ["N", 0.5248, 0.8146, 0.7967]]}, "definitions": "The barrier for holes is the channel's valence edge less the insulator's, and that for electrons is the insulator's conduction edge less the channel's. By our own rule, the glass's valence edge passes over one filled level for every 20 anions, which in oxides usually puts it 0.2 to 0.7 eV under the highest, and with nitrogen can put it further. Its conduction edge passes over up to as many empty levels that are spread over fewer than ten atoms.", "run_times": ["r²SCAN and HSE06 on the channel's crystal (8 atoms): 8 s on 16 vCPUs (Intel Xeon).", "melt, quench and vibrations of the glass with PET-MAD, 6 runs (126 atoms): 1,090 to 1,171 s each on 4 vCPUs (Intel Xeon).", "r²SCAN relaxation of the glass in the DFT code, 5 runs (126 atoms): 115 to 308 s each on 16 vCPUs (AMD EPYC, Intel Xeon).", "levels of the glass in the DFT code, once with HSE06 and twice with dielectric-dependent PBE0, 5 runs (126 atoms): 149 to 231 s each on 16 vCPUs (AMD EPYC).", "r²SCAN relaxation of the glass in the DFT code, with no result: 765 s on 16 vCPUs (Intel Xeon).", "melt and quench of the insulator on the channel with PET-MAD, 10 runs (301 atoms): 784 to 2,051 s each on 16 vCPUs (AMD EPYC, Intel Xeon).", "r²SCAN relaxation of the stack in the DFT code, 10 runs (397 atoms): 157 to 640 s each on 16 vCPUs (AMD EPYC, Intel Xeon)."]}